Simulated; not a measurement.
{"formula": "Fr2AuBr7", "space_group": "I4/mmm", "property": "spin–orbit splittings at the band edges", "method": {"name": "r²SCAN with spin–orbit coupling", "program": "dft", "known_error": "In our tests on 11 semiconductors with no atom heavier than tellurium, r²SCAN's split-off energies were typically 5% under the measured ones (in Carrier and Wei, arXiv:cond-mat/0403409), while its gaps are usually too narrow, and its spin splittings have had only one test against measurement (Sakano et al., arXiv:1205.3005)."}, "notes": ["The bands, and so the gap, were made self-consistent with spin–orbit coupling, with no atom moved.", "The crystal has an inversion, which with time reversal keeps every level twofold, so no band's spins are split.", "Coordinates of k are in the reciprocal axes of the conventional cell.", "The remaining notes are on the crystal's structure and ground state.", "Nearly all the compounds of Fr from which the hull is built are copies of like elements' compounds, so a missing competing phase is likelier than usual.", "In our tests on compounds of Rh, Ir, Pd, Pt or Au with oxygen or a halogen, the gap in r²SCAN+rVV10 was typically 30 to 50% narrower than HSE06's, which may itself be too wide.", "With spin–orbit coupling a gap in r²SCAN+rVV10 is usually too narrow, so it needn't be nearer the real one than the gap without."], "structure": {"cell": {"a": 8.018, "c": 11.298}, "sites": [["Fr", "4d", 0, 0.5, 0.25], ["Au", "2a", 0, 0, 0], ["Br", "2b", 0, 0, 0.5], ["Br", "4e", 0, 0, 0.2738], ["Br", "8h", 0.2172, 0.2172, 0]], "relaxed_in": "r²SCAN+rVV10", "starting_structure": "a guess, made by putting other elements into another crystal's structure, with its cell estimated from like compounds, by learned potentials and a fit to DFT's volumes"}, "values": {"r²SCAN_gap_without_the_coupling_eV": 1.4, "r²SCAN_gap_with_the_coupling_eV": 1.3, "valence_top_at": "zone-boundary point k = (0, 0, 1)", "conduction_bottom_at": "zone-boundary point k = (0.5, 0.5, 0)", "valence_spin_splitting_meV": 0, "valence_spin_splitting_coefficient_α_eV_Å": 0, "conduction_spin_splitting_meV": 0, "conduction_spin_splitting_coefficient_α_eV_Å": 0}, "ground_state": {"method": "r²SCAN+rVV10", "program": "dft", "energy_above_hull_meV_per_atom": 0, "magnetic_order": "none"}, "notes_on_the_results": {"notes": ["Without the coupling, neither edge is a threefold level that lies clear of the other bands, so no split-off energy is given."]}, "run_times": {"this_property": ["r²SCAN single point, 2 runs (10 atoms): 6 s (3×3×3 k-mesh) and 11 s (5×5×5 k-mesh) on 4 vCPUs (Intel Xeon).", "r²SCAN single point with band energies, 4 runs (10 atoms, 3×3×3 k-mesh): from 16 s to 34 s (both of those: bands at 37 k-points) on 4 vCPUs (Intel Xeon), summing to 97 s.", "r²SCAN+SOC single point with band energies (10 atoms, 3×3×3 k-mesh, with a search for the band edges over many further k-points): 3.4 min on 16 vCPUs (Intel Xeon).", "Together these used 61 vCPU-minutes."]}}